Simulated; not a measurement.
{"formula": "LaErO3", "space_group": "Pnma", "property": "phonon spectrum", "method": {"name": "harmonic phonons by finite displacements in r²SCAN", "program": "Our DFT code for the forces and phonopy 4.13 for the interpolation, with our own scripts for the force constants and sums", "known_error": "In our tests of r²SCAN on insulators without moments, the highest optical frequency at Γ, without any longitudinal shift, was typically 1.3% from the measured one (91 crystals) and the entropy at 298 K 1.2% (62), with nine in ten within about 6 and 4%, but one soft polar mode was 30% too low."}, "notes": ["The force constants are from frozen waves at 8 distinct wavevectors, on a superlattice that is at least 11 Å across.", "The LO–TO splitting is from Born charges and ε∞ found by perturbation theory in our DFT code with r²SCAN.", "The sums over the modes are given whether or not the crystal survives to each temperature, and leave out anharmonicity and thermal expansion.", "The sums also lack the part of the 4f electrons that are held in the core.", "An instability between the calculated wavevectors could be missed, as could a weak one to a uniform strain.", "The Debye temperature is that of a Debye spectrum with the same mean frequency, and can lie far from the usual one, which rests on the sound waves.", "The dispersion's lines are in the reciprocal axes of the conventional cell, and run from Γ up to the wave that doubles the primitive cell. A point with * is interpolated, which is least sure for the lowest branches, and can make a real mode imaginary. At ζ = 0 the longitudinal modes have their shift for that direction.", "Wavevectors q are in the reciprocal axes of the conventional cell.", "Our tests of these vibrations against measurement had no crystal with a partly filled 4f shell in the core.", "The remaining notes are on the crystal's structure and ground state.", "Er is calculated as trivalent, with its 4f electrons held in the core, so their moment and levels are left out. Its PAW file is pslibrary's, regenerated with an added f projector that was set by agreement with VASP.", "The gap in r²SCAN is usually too narrow, but the 4f levels that are left out, above all Pr's and Tb's, can really lie inside a wide gap, and make the real one narrower still."], "caution": "The crystal's structure or ground state is in some doubt; see the notes after the results.", "structure": {"cell": {"a": 6.045, "b": 8.436, "c": 5.848}, "sites": [["La", "4c", 0.0491, 0.25, 0.4851], ["Er", "4a", 0, 0, 0], ["O", "4c", 0.4458, 0.25, 0.6242], ["O", "8d", 0.195, 0.566, 0.6932]], "relaxed_in": "r²SCAN", "starting_structure": "a measured one from the Crystallography Open Database"}, "values": {"has_imaginary_modes": false, "highest_frequency_cm-1": 630, "optical_frequencies_at_gamma_cm-1": [73, 74, 74, 84, 95, 102, 107, 109, 112, 112, 113, 119, 124, 136, 146, 146, 158, 158, 166, 171, 179, 199, 199, 207, 207, 220, 222, 244, 245, 256, 261, 294, 297, 302, 317, 322, 337, 353, 369, 383, 387, 400, 407, 425, 433, 440, 442, 453, 469, 475, 486, 494, 495, 500, 574, 627, 630], "frequencies_at_zone_boundary_cm-1": {"q = (1/2, 0, 1/2)": [27, 27, 63, 63, 91, 91, 91, 91, 99, 99, 100, 100, 118, 118, 121, 121, 154, 154, 155, 155, 156, 156, 182, 182, 192, 192, 196, 196, 238, 238, 252, 252, 278, 278, 285, 285, 325, 325, 344, 344, 349, 349, 363, 363, 416, 416, 440, 440, 441, 441, 474, 474, 483, 483, 494, 494, 610, 610, 611, 611], "q = (0, 1/2, 0)": [56, 56, 59, 59, 64, 64, 94, 94, 94, 94, 110, 110, 118, 118, 128, 128, 139, 139, 157, 157, 169, 169, 180, 180, 203, 203, 205, 205, 229, 229, 244, 244, 247, 247, 300, 300, 320, 320, 336, 336, 378, 378, 379, 379, 437, 437, 441, 441, 456, 456, 458, 458, 484, 484, 497, 497, 566, 566, 628, 628], "q = (0, 0, 1/2)": [56, 56, 64, 64, 74, 74, 79, 79, 99, 99, 99, 99, 133, 133, 136, 136, 139, 139, 152, 152, 157, 157, 174, 174, 181, 181, 208, 208, 226, 226, 232, 232, 261, 261, 321, 321, 322, 322, 331, 331, 350, 350, 360, 360, 419, 419, 462, 462, 462, 462, 465, 465, 486, 486, 506, 506, 605, 605, 607, 607], "q = (0, 1/2, 1/2)": [57, 57, 72, 72, 77, 77, 84, 84, 91, 91, 98, 98, 123, 123, 131, 131, 145, 145, 156, 156, 167, 167, 169, 169, 183, 183, 210, 210, 217, 217, 231, 231, 268, 268, 304, 304, 324, 324, 325, 325, 358, 358, 372, 372, 440, 440, 451, 451, 464, 464, 465, 465, 485, 485, 506, 506, 603, 603, 606, 606], "q = (1/2, 1/2, 0)": [58, 58, 58, 58, 78, 78, 78, 78, 98, 98, 98, 98, 144, 144, 144, 144, 152, 152, 152, 152, 164, 164, 164, 164, 194, 194, 194, 194, 231, 231, 231, 231, 284, 284, 284, 284, 346, 346, 346, 346, 357, 357, 357, 357, 444, 444, 444, 444, 466, 466, 466, 466, 483, 483, 483, 483, 606, 606, 606, 606], "q = (1/2, 0, 0)": [62, 62, 64, 64, 79, 79, 84, 84, 100, 100, 102, 102, 118, 118, 137, 137, 138, 138, 162, 162, 165, 165, 178, 178, 182, 182, 208, 208, 230, 230, 237, 237, 280, 280, 305, 305, 320, 320, 340, 340, 348, 348, 372, 372, 423, 423, 453, 453, 463, 463, 471, 471, 478, 478, 493, 493, 603, 603, 612, 612], "q = (1/2, 1/2, 1/2)": [74, 74, 74, 74, 80, 80, 80, 80, 101, 101, 101, 101, 116, 116, 116, 116, 145, 145, 145, 145, 174, 174, 174, 174, 196, 196, 196, 196, 247, 247, 247, 247, 272, 272, 272, 272, 345, 345, 345, 345, 352, 352, 352, 352, 437, 437, 437, 437, 455, 455, 455, 455, 486, 486, 486, 486, 610, 610, 610, 610]}, "dispersion_cm-1": {"(ζ, 0, 0)": {"ζ = 0": [0, 0, 0, 73, 74, 78, 84, 95, 102, 107, 109, 112, 112, 113, 119, 124, 145, 146, 151, 158, 158, 166, 171, 179, 199, 199, 207, 208, 220, 244, 245, 256, 261, 294, 297, 302, 313, 317, 322, 353, 369, 383, 383, 387, 400, 407, 425, 433, 440, 453, 468, 469, 486, 494, 495, 500, 574, 604, 627, 630], "ζ = 1/4*": [39, 42, 74, 75, 75, 83, 86, 88, 91, 97, 102, 106, 109, 119, 121, 130, 139, 140, 159, 161, 161, 171, 174, 177, 198, 198, 207, 209, 212, 239, 247, 248, 264, 289, 304, 309, 309, 315, 339, 344, 345, 371, 372, 387, 413, 426, 432, 445, 448, 457, 469, 471, 480, 488, 496, 497, 581, 605, 623, 623], "ζ = 1/2": [62, 62, 64, 64, 79, 79, 84, 84, 100, 100, 102, 102, 118, 118, 137, 137, 138, 138, 162, 162, 165, 165, 178, 178, 182, 182, 208, 208, 230, 230, 237, 237, 280, 280, 305, 305, 320, 320, 340, 340, 348, 348, 372, 372, 423, 423, 453, 453, 463, 463, 471, 471, 478, 478, 493, 493, 603, 603, 612, 612]}, "(0, ζ, 0)": {"ζ = 0": [0, 0, 0, 74, 74, 84, 95, 97, 102, 107, 109, 112, 112, 119, 124, 130, 136, 146, 146, 158, 158, 171, 179, 182, 199, 207, 207, 220, 220, 222, 244, 245, 256, 261, 294, 297, 317, 322, 337, 353, 369, 383, 387, 400, 404, 407, 432, 440, 442, 453, 469, 475, 486, 494, 495, 500, 557, 574, 627, 630], "ζ = 1/4*": [29, 31, 49, 65, 73, 82, 86, 91, 100, 103, 110, 112, 118, 122, 122, 133, 137, 145, 147, 153, 165, 170, 180, 190, 193, 204, 206, 216, 224, 226, 243, 244, 252, 255, 295, 304, 313, 324, 332, 354, 364, 381, 383, 390, 414, 432, 435, 441, 447, 455, 462, 471, 484, 490, 496, 499, 560, 572, 627, 630], "ζ = 1/2": [56, 56, 59, 59, 64, 64, 94, 94, 94, 94, 110, 110, 118, 118, 128, 128, 139, 139, 157, 157, 169, 169, 180, 180, 203, 203, 205, 205, 229, 229, 244, 244, 247, 247, 300, 300, 320, 320, 336, 336, 378, 378, 379, 379, 437, 437, 441, 441, 456, 456, 458, 458, 484, 484, 497, 497, 566, 566, 628, 628]}, "(0, 0, ζ)": {"ζ = 0": [0, 0, 0, 73, 74, 74, 87, 95, 102, 107, 109, 112, 112, 113, 119, 136, 145, 146, 146, 158, 164, 166, 171, 179, 199, 207, 207, 211, 222, 244, 245, 256, 256, 261, 294, 297, 302, 317, 337, 353, 369, 383, 387, 400, 407, 425, 432, 433, 442, 453, 468, 469, 475, 494, 495, 500, 574, 594, 627, 630], "ζ = 1/4*": [39, 41, 69, 72, 76, 80, 82, 89, 90, 95, 97, 105, 110, 119, 127, 136, 143, 145, 146, 158, 160, 164, 179, 190, 192, 198, 204, 210, 213, 233, 238, 246, 249, 273, 304, 308, 315, 318, 339, 341, 351, 367, 374, 377, 409, 424, 442, 448, 455, 467, 468, 476, 485, 486, 497, 500, 584, 596, 620, 625], "ζ = 1/2": [56, 56, 64, 64, 74, 74, 79, 79, 99, 99, 99, 99, 133, 133, 136, 136, 139, 139, 152, 152, 157, 157, 174, 174, 181, 181, 208, 208, 226, 226, 232, 232, 261, 261, 321, 321, 322, 322, 331, 331, 350, 350, 360, 360, 419, 419, 462, 462, 462, 462, 465, 465, 486, 486, 506, 506, 605, 605, 607, 607]}}, "density_of_states": {"bin_width_cm-1": 40, "percent_of_modes": [0, 9, 13, 12, 10, 7, 6, 4, 9, 4, 4, 10, 6, 0, 2, 5]}, "mean_frequency_cm-1": 273, "mean_frequency_by_element_cm-1": {"La": 129, "Er": 146, "O": 363}, "debye_temperature_of_the_mean_frequency_K": 523, "widest_gap_cm-1": 50, "branch_groups": [{"branches": 56, "range_cm-1": [0, 507], "kinetic_energy_percent": {"O": 57, "Er": 21, "La": 21}}, {"branches": 4, "range_cm-1": [557, 630], "kinetic_energy_percent": {"O": 97}}], "zero_point_energy_meV_per_atom": 50.7, "vibrational_free_energy_meV_per_atom": {"50 K": 50, "100 K": 48, "200 K": 34, "298 K": 12, "600 K": -95, "1000 K": -295}, "vibrational_entropy_J_per_K_mol_atoms": {"50 K": 2.5, "100 K": 7.8, "200 K": 17.8, "298 K": 25.6, "600 K": 41.4, "1000 K": 53.8}, "isochoric_heat_capacity_J_per_K_mol_atoms": {"50 K": 4.9, "100 K": 10.9, "200 K": 17.9, "298 K": 21.0, "600 K": 23.8, "1000 K": 24.5}, "isochoric_specific_heat_at_298_K_J_per_g_K": 0.297, "mean_on_site_force_constant_N_per_m": {"La": 182, "Er": 263, "O": 143}, "rms_displacement_along_one_axis_at_298_K_Å": {"La": 0.08, "Er": 0.064, "O": 0.098}, "rms_displacement_along_one_axis_at_0_K_Å": {"La": 0.035, "Er": 0.029, "O": 0.061}, "rms_displacement_by_axis_at_298_K_Å": {"La": {"a": 0.073, "b": 0.088, "c": 0.078}, "Er": {"a": 0.063, "b": 0.065, "c": 0.064}, "O": {"a": 0.094, "b": 0.107, "c": 0.094}}}, "ground_state": {"method": "r²SCAN", "program": "our DFT code", "energy_above_hull_meV_per_atom": 4, "magnetic_order_without_4f_moments": "none"}, "notes_on_the_results": {"notes": ["The optical frequencies at Γ are without the shift of the longitudinal modes, which takes none above the highest.", "The zone's boundary is listed only where a wave doubles the cell. The softest mode there has 56% of its kinetic energy on La, 23% on O and 21% on Er, and moves the atoms mostly along b. O moves furthest.", "The remaining notes are on the crystal's structure and ground state.", "Learned potentials relaxed some other structures of this formula and put them higher, and DFT didn't calculate them, so one may still be lower."]}, "run_times": {"this_property": ["Our DFT code, r²SCAN single point, 21 runs (20 atoms, 32 k-points): 26 to 49 s each on 4 vCPUs (AMD EPYC), summing to 14 min.", "Our DFT code, r²SCAN single point, 60 runs (40 atoms, 16 k-points): 20 to 46 s each on 16 vCPUs (AMD EPYC), summing to 27 min.", "Our DFT code, r²SCAN DFPT permittivity and Born charges with their ground state (20 atoms, 36 k-points, 144-point k-mesh for the field's response in a reduced basis): 2.1 min on 16 vCPUs (AMD EPYC).", "phonopy, phonon spectrum and thermal properties from given force constants (20 atoms): 5 s on 4 vCPUs (AMD EPYC).", "phonopy, phonon density of states from given force constants (20 atoms): 3 s on 4 vCPUs (AMD EPYC).", "phonopy, phonon dispersion from given force constants (20 atoms): 2 s on 4 vCPUs (AMD EPYC).", "Together these used 8.8 vCPU-hours."]}}